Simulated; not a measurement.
{"material": "VPd₃ on GaN(10-10)", "family": "contacts to nitride semiconductors", "design": {"semiconductor": "GaN", "face": "(10-10)", "contact": "VPd3"}, "name": "VPd₃ on GaN(10-10)", "semiconductor": "GaN", "semiconductor_face": "(10-10)", "contact": "VPd3", "contact_structure": "relaxed from COD 2311010", "contact_space_group": "I4/mmm", "spin": "none, so any magnetic order is left out", "terminating_element": null, "segregated_element": null, "method": "Periodic cells of alternating semiconductor and contact, each with two interfaces and its own orientation of the contact, which takes the strain. The learned potential PET-MAD chose each cell's endings and arrangement. Our DFT code then relaxed all but the semiconductor's middle in r²SCAN (PAW, 480 eV). A barrier joins r²SCAN's Fermi level to the bulk's HSE06 band edges through the electrostatic potential in that middle, with spin–orbit coupling in the valence edge. It and the interface energy are means of the cell's two interfaces. The interface energy is against the bulk semiconductor and the strained contact, whose strain energy is the learned potential's, at the chemical potentials given, which are in the middle of any range that is left free, and against the pure element for any added atoms. That with no reservoir has each cell at the potentials that favour it least, of those that the two crystals allow. A relaxation has settled once its forces are under 0.12 eV/Å and the next step promises under 0.03 eV, or once they are under 0.35 eV/Å and two steps have gained under 0.03 eV.", "check_against_measurements": {"summary": "This method failed its comparison with measurements on such contacts. Against published electron barriers of 13 contacts on GaN and AlN, it was 1.16 eV off (root mean square), though studies of n-type and p-type layers differ by more than that among themselves. Within one study, the difference between two contacts was 1.00 eV off, which is worse than the 0.42 eV of predicting none. AlGaN₂, BN, most compounds and interface energies are unchecked. That comparison came before the search was made to favour stoichiometric faces, and a rerun of most of its cases was still worse than predicting none. The calculated gaps of GaN and AlN are 3.15 and 5.61 eV, against a measured 3.43 (Liu et al., MRS Proceedings) and 6.02 (Physical Review B 82, 075208, 2010). So these values are this method's, and aren't known to be a real contact's.", "properties": {}}, "notes": ["with one cell, the barrier is that of the arrangement found, and another search could give a different one", "every interface is clean and at 0 K; the search lets the outer 3 to 4 Å of each crystal mix, which for a reactive metal can take up most or all of the contact, as that may be only 11 Å thick", "the search is short and can miss the lowest arrangement, and the barriers have no image lowering or band bending", "the k-mesh is shifted to leave out the zone's centre, so states at a band's very edge aren't sampled; a negative barrier means that the Fermi level lies in the band, and its size is rough", "VASP supplied the band edges' small steps from the k-mesh to the true extrema, and the spin–orbit shift", "in choosing the cells, any more or less N than a stoichiometric face has was priced at whichever end of the semiconductor's range of chemical potentials favours it least"], "electron_barrier_eV": 0.91, "hole_barrier_eV": 2.24, "hse06_band_gap_eV": 3.15, "interface_energy_J_per_m2": 1.24, "interface_energy_with_no_reservoir_J_per_m2": 1.24, "values_are": "means over the cells", "cells_without_a_result": 0, "barrier_standard_error_eV": 0.27, "barrier_standard_error_is": "from the 0.27 eV by which such a contact's cells usually scatter", "chemical_potentials_against_the_elements_eV": {"Ga": -0.65, "N": -0.65, "V": -0.49, "Pd": -0.16}, "cells": [{"contact_face": "(112)", "contact_strains_percent": [1.1, -4.3], "area_angstrom2": 49.7, "formula": "Ga51N51Pd36V12", "electron_barrier_eV": 0.91, "hole_barrier_eV": 2.24, "interface_energy_J_per_m2": 1.24, "rough_electron_barriers_at_the_semiconductors_upper_and_lower_faces_from_the_field_in_its_middle_eV": [1.16, 0.66], "k_mesh": [6, 4, 1], "largest_force_eV_per_angstrom": 0.046, "relaxation_settled": true, "thickest_mixed_layer_angstrom": 0.0, "contact_atoms": 48, "contact_atoms_over_3.6_angstrom_from_the_semiconductors": 32, "structure_from_the_learned_potential": {"lattice_angstrom": [[0.0, 5.194, 0.0], [-9.565, 0.0, 0.0], [-0.935, -2.037, 37.592]], "species": ["V", "V", "Pd", "Pd", "Pd", "Pd", "Pd", "Pd", "Pd", "Pd", "Pd", "Pd", "V", "Pd", "Pd", "V", "Ga", "N", "Ga", "Ga", "N", "N", "N", "Ga", "N", "Ga", "N", "Ga", "N", "Ga", "N", "N", "Ga", "Ga", "N", "Ga", "Ga", "Ga", "N", "N", "N", "N", "N", "Ga", "Ga", "Ga", "Ga", "N", "Ga", "N", "Ga", "N", "Ga", "N", "Ga", "N", "Ga", "N", "Ga", "N", "Ga", "N", "Ga", "N", "Ga", "N", "Ga", "N", "Ga", "N", "Ga", "N", "Ga", "N", "Ga", "N", "Ga", "N", "Ga", "N", "Ga", "N", "Ga", "N", "Ga", "N", "Ga", "N", "Ga", "N", "Ga", "N", "Ga", "N", "Ga", "Ga", "Ga", "N", "N", "N", "N", "Ga", "N", "Ga", "Ga", "N", "Ga", "N", "N", "Ga", "N", "Ga", "N", "Ga", "N", "Ga", "Ga", "N", "Pd", "V", "V", "Pd", "Pd", "Pd", "Pd", "Pd", "Pd", "Pd", "Pd", "Pd", "Pd", "Pd", "V", "V", "V", "V", "Pd", "Pd", "Pd", "Pd", "Pd", "Pd", "V", "V", "Pd", "Pd", "Pd", "Pd", "Pd", "Pd"], "cartesian_positions_angstrom": [[-2.991, 2.501, -16.432], [-7.71, 2.502, -16.304], [-5.373, 1.162, -16.312], [-0.313, 3.886, -16.365], [-0.603, 1.273, -16.3], [-5.283, 3.755, -16.204], [-2.932, 5.079, -16.03], [-7.639, 5.115, -15.628], [-1.75, 3.261, -14.281], [-3.939, 1.801, -14.222], [-8.922, 1.811, -14.089], [-6.524, 3.134, -13.889], [-1.726, 0.551, -13.512], [-4.066, 4.449, -13.464], [-9.063, 4.404, -13.281], [-6.505, 0.548, -13.027], [-4.871, 2.624, -11.995], [-5.032, 0.611, -11.964], [-1.362, 2.81, -11.971], [-7.935, 2.623, -11.902], [-7.854, 0.561, -11.877], [-1.674, 0.821, -11.842], [-4.79, 3.204, -10.151], [-4.804, 5.166, -10.135], [-1.578, 3.277, -10.128], [-1.604, 5.226, -10.081], [-7.959, 3.202, -10.076], [-7.968, 5.158, -10.05], [-3.219, 0.632, -9.215], [-3.188, 2.586, -9.226], [-0.002, 0.636, -9.186], [-6.37, 0.61, -9.173], [-9.565, 2.585, -9.164], [-6.358, 2.557, -9.164], [-3.188, 3.229, -7.392], [-3.199, 5.186, -7.353], [-0.004, 5.188, -7.327], [-6.371, 5.179, -7.325], [-6.371, 3.224, -7.353], [-0.001, 3.234, -7.352], [-1.605, 0.637, -6.447], [-7.972, 0.633, -6.436], [-4.779, 0.634, -6.435], [-1.602, 2.593, -6.435], [-4.773, 2.588, -6.432], [-7.968, 2.588, -6.425], [-4.781, -0.001, -4.586], [-4.781, 3.238, -4.606], [-1.596, 0.001, -4.591], [-1.596, 3.239, -4.609], [-7.971, -0.001, -4.584], [-7.971, 3.238, -4.602], [-6.377, 2.599, -3.682], [-6.377, 0.642, -3.682], [-3.188, 2.599, -3.682], [-3.188, 0.642, -3.682], [0.0, 2.599, -3.682], [0.0, 0.642, -3.682], [-3.188, 0.002, -1.841], [-3.188, 3.239, -1.841], [0.0, 0.002, -1.841], [0.0, 3.239, -1.841], [-6.377, 0.002, -1.841], [-6.377, 3.239, -1.841], [-4.783, 2.599, -0.92], [-4.783, 0.642, -0.92], [-1.594, 2.599, -0.92], [-1.594, 0.642, -0.92], [-7.971, 2.599, -0.92], [-7.971, 0.642, -0.92], [-1.594, 0.002, 0.92], [-1.594, 3.239, 0.92], [-7.971, 0.002, 0.92], [-7.971, 3.239, 0.92], [-4.783, 0.002, 0.92], [-4.783, 3.239, 0.92], [-3.188, 2.599, 1.841], [-3.188, 0.642, 1.841], [0.0, 2.599, 1.841], [0.0, 0.642, 1.841], [-6.377, 2.599, 1.841], [-6.377, 0.642, 1.841], [0.0, 0.002, 3.682], [0.0, 3.239, 3.682], [-6.377, 0.002, 3.682], [-6.377, 3.239, 3.682], [-3.188, 0.002, 3.682], [-3.188, 3.239, 3.682], [-1.591, 2.6, 4.593], [-1.589, 0.642, 4.615], [-7.975, 2.599, 4.59], [-7.978, 0.643, 4.61], [-4.781, 2.598, 4.581], [-4.782, 0.646, 4.592], [-4.774, 5.192, 6.412], [-7.99, 5.194, 6.441], [-1.58, 5.198, 6.45], [-4.781, 3.239, 6.425], [-7.987, 3.24, 6.44], [-1.581, 3.243, 6.443], [-6.38, 0.64, 7.32], [-6.381, 2.59, 7.312], [-3.182, 0.644, 7.349], [-3.184, 2.597, 7.325], [-0.002, 2.605, 7.368], [0.001, 0.643, 7.442], [-6.324, 5.18, 9.125], [-6.387, 3.242, 9.138], [-3.185, 3.256, 9.152], [-3.229, 5.196, 9.175], [-0.006, 3.258, 9.232], [-9.562, 5.213, 9.293], [-4.795, 0.677, 10.041], [-4.788, 2.643, 10.097], [-7.881, 0.635, 10.152], [-7.959, 2.681, 10.159], [-1.622, 2.7, 10.176], [-1.656, 0.669, 10.186], [-4.846, 4.663, 11.92], [-7.288, 0.527, 11.919], [-2.089, 0.611, 12.012], [-7.056, 3.115, 12.427], [-9.404, 4.465, 12.417], [-9.467, 1.886, 12.432], [-2.317, 3.381, 12.467], [-4.55, 2.004, 12.506], [-3.697, 0.379, 14.445], [-6.114, 4.38, 14.584], [-1.437, 1.807, 14.629], [-8.461, 0.529, 14.58], [-6.135, 1.794, 14.667], [-1.328, 4.396, 14.722], [-8.522, 3.112, 14.667], [-3.791, 3.054, 14.712], [-2.248, 0.49, 16.786], [-7.024, 0.483, 16.799], [-6.953, 3.087, 16.905], [-2.171, 3.08, 16.902], [-4.562, 1.768, 16.852], [-9.353, 1.799, 16.848], [-4.586, 4.381, 16.846], [-9.327, 4.397, 16.861], [-0.646, 3.136, 19.106], [-5.414, 3.089, 19.19], [-5.496, 0.504, 19.059], [-0.693, 0.489, 19.028], [-3.092, 4.381, 19.106], [-7.883, 4.385, 19.149], [-3.068, 1.806, 19.139], [-7.875, 1.822, 19.202]]}, "structure_relaxed_in_r2scan": {"lattice_angstrom": [[0.0, 5.194, 0.0], [-9.565, 0.0, 0.0], [-0.834, -2.141, 37.541]], "species": ["V", "V", "Pd", "Pd", "Pd", "Pd", "Pd", "Pd", "Pd", "Pd", "Pd", "Pd", "V", "Pd", "Pd", "V", "Ga", "N", "Ga", "Ga", "N", "N", "N", "Ga", "N", "Ga", "N", "Ga", "N", "Ga", "N", "N", "Ga", "Ga", "N", "Ga", "Ga", "Ga", "N", "N", "N", "N", "N", "Ga", "Ga", "Ga", "Ga", "N", "Ga", "N", "Ga", "N", "Ga", "N", "Ga", "N", "Ga", "N", "Ga", "N", "Ga", "N", "Ga", "N", "Ga", "N", "Ga", "N", "Ga", "N", "Ga", "N", "Ga", "N", "Ga", "N", "Ga", "N", "Ga", "N", "Ga", "N", "Ga", "N", "Ga", "N", "Ga", "N", "Ga", "N", "Ga", "N", "Ga", "N", "Ga", "Ga", "Ga", "N", "N", "N", "N", "Ga", "N", "Ga", "Ga", "N", "Ga", "N", "N", "Ga", "N", "Ga", "N", "Ga", "N", "Ga", "Ga", "N", "Pd", "V", "V", "Pd", "Pd", "Pd", "Pd", "Pd", "Pd", "Pd", "Pd", "Pd", "Pd", "Pd", "V", "V", "V", "V", "Pd", "Pd", "Pd", "Pd", "Pd", "Pd", "V", "V", "Pd", "Pd", "Pd", "Pd", "Pd", "Pd"], "cartesian_positions_angstrom": [[-3.06, 2.614, -16.417], [-7.753, 2.607, -16.234], [-5.401, 1.314, -16.27], [-0.324, 4.003, -16.387], [-0.639, 1.389, -16.316], [-5.313, 3.905, -16.205], [-2.955, 5.193, -16.025], [-7.652, 5.221, -15.585], [-1.744, 3.364, -14.279], [-3.895, 1.83, -14.187], [-9.01, 1.86, -14.05], [-6.521, 3.074, -13.921], [-1.739, 0.57, -13.505], [-4.099, 4.477, -13.482], [-9.026, 4.449, -13.281], [-6.5, 0.618, -13.023], [-4.849, 2.629, -12.012], [-5.025, 0.595, -11.956], [-1.359, 2.808, -11.997], [-7.934, 2.638, -11.925], [-7.841, 0.574, -11.854], [-1.647, 0.809, -11.824], [-4.787, 3.205, -10.141], [-4.801, 5.163, -10.143], [-1.573, 3.271, -10.124], [-1.596, 5.217, -10.088], [-7.952, 3.205, -10.072], [-7.962, 5.156, -10.056], [-3.213, 0.63, -9.208], [-3.183, 2.582, -9.239], [0.003, 0.635, -9.174], [-6.364, 0.609, -9.161], [-9.56, 2.584, -9.181], [-6.355, 2.555, -9.177], [-3.186, 3.225, -7.385], [-3.196, 5.183, -7.366], [-0.001, 5.185, -7.338], [-6.368, 5.174, -7.334], [-6.368, 3.22, -7.346], [0.002, 3.23, -7.349], [-1.602, 0.634, -6.442], [-7.969, 0.63, -6.43], [-4.776, 0.631, -6.429], [-1.6, 2.591, -6.443], [-4.77, 2.586, -6.439], [-7.967, 2.585, -6.433], [-4.78, -0.003, -4.593], [-4.78, 3.235, -4.602], [-1.596, -0.001, -4.598], [-1.596, 3.236, -4.605], [-7.971, -0.003, -4.592], [-7.971, 3.236, -4.599], [-6.377, 2.599, -3.682], [-6.377, 0.642, -3.682], [-3.188, 2.599, -3.682], [-3.188, 0.642, -3.682], [0.0, 2.599, -3.682], [0.0, 0.642, -3.682], [-3.188, 0.002, -1.841], [-3.188, 3.239, -1.841], [0.0, 0.002, -1.841], [0.0, 3.239, -1.841], [-6.377, 0.002, -1.841], [-6.377, 3.239, -1.841], [-4.783, 2.599, -0.92], [-4.783, 0.642, -0.92], [-1.594, 2.599, -0.92], [-1.594, 0.642, -0.92], [-7.971, 2.599, -0.92], [-7.971, 0.642, -0.92], [-1.594, 0.002, 0.92], [-1.594, 3.239, 0.92], [-7.971, 0.002, 0.92], [-7.971, 3.239, 0.92], [-4.783, 0.002, 0.92], [-4.783, 3.239, 0.92], [-3.188, 2.599, 1.841], [-3.188, 0.642, 1.841], [0.0, 2.599, 1.841], [0.0, 0.642, 1.841], [-6.377, 2.599, 1.841], [-6.377, 0.642, 1.841], [0.0, 0.002, 3.682], [0.0, 3.239, 3.682], [-6.377, 0.002, 3.682], [-6.377, 3.239, 3.682], [-3.188, 0.002, 3.682], [-3.188, 3.239, 3.682], [-1.591, 2.599, 4.601], [-1.589, 0.642, 4.604], [-7.975, 2.598, 4.601], [-7.977, 0.642, 4.602], [-4.782, 2.598, 4.595], [-4.782, 0.644, 4.589], [-4.778, 5.195, 6.431], [-7.987, 5.195, 6.451], [-1.581, 5.198, 6.456], [-4.783, 3.241, 6.422], [-7.986, 3.241, 6.433], [-1.582, 3.244, 6.43], [-6.385, 0.645, 7.323], [-6.383, 2.594, 7.335], [-3.178, 0.65, 7.339], [-3.183, 2.601, 7.337], [-0.004, 2.608, 7.376], [0.001, 0.649, 7.424], [-6.335, 5.19, 9.16], [-6.396, 3.251, 9.145], [-3.178, 3.266, 9.142], [-3.218, 5.206, 9.191], [-0.009, 3.267, 9.215], [-9.562, 5.224, 9.298], [-4.788, 0.694, 10.016], [-4.783, 2.659, 10.117], [-7.892, 0.646, 10.178], [-7.971, 2.681, 10.183], [-1.62, 2.702, 10.192], [-1.648, 0.679, 10.202], [-4.84, 4.644, 11.921], [-7.269, 0.563, 11.987], [-2.149, 0.648, 12.052], [-7.072, 3.15, 12.415], [-9.443, 4.499, 12.33], [-9.495, 1.932, 12.382], [-2.356, 3.396, 12.45], [-4.589, 1.979, 12.492], [-3.691, 0.345, 14.399], [-6.142, 4.382, 14.568], [-1.469, 1.801, 14.576], [-8.462, 0.532, 14.491], [-6.155, 1.787, 14.653], [-1.302, 4.404, 14.667], [-8.522, 3.108, 14.592], [-3.824, 3.03, 14.644], [-2.191, 0.478, 16.766], [-6.981, 0.464, 16.75], [-6.893, 3.057, 16.97], [-2.111, 3.082, 16.876], [-4.496, 1.751, 16.788], [-9.308, 1.792, 16.776], [-4.549, 4.359, 16.782], [-9.266, 4.379, 16.801], [-0.662, 3.125, 19.021], [-5.416, 3.083, 19.163], [-5.545, 0.5, 18.979], [-0.723, 0.477, 18.936], [-3.118, 4.382, 19.071], [-7.921, 4.372, 19.18], [-3.085, 1.799, 19.107], [-7.934, 1.806, 19.221]]}}], "run_times": ["structure search with the learned potential PET-MAD (150 atoms): 814 s on 16 vCPUs (AMD EPYC).", "r²SCAN relaxation in our DFT code (150 atoms): 572 s on 16 vCPUs (Intel Xeon).", "r²SCAN single point in our DFT code (150 atoms): 1,502 s on 16 vCPUs (Intel Xeon)."]}